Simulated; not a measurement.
{"what": "The passage of one Re atom through monolayer h-BN with a four-atom hole (one N and its three neighbours) whose 6 rim atoms each carry one H.", "series": ["Metals through monolayer h-BN with a four-atom hole (one N and its three neighbours) whose 6 rim atoms each carry one H (the metal changes)", "Re through openings in monolayer h-BN (the opening changes)"], "method": "Plane-wave PAW DFT in our DFT code, with a smooth cutoff about 510 eV, Gaussian smearing of 0.01 eV, a dipole correction and a search for lower electronic states at each minimum and top. Structures, and every value that names no other method, are from r²SCAN+rVV10 on Γ alone, at its own lattice constant. The values of HSE06+rVV10, rev-vdW-DF2, RPBE are single points at those structures, and not their own minima or saddles. HSE06's rVV10 has our DFT code's own fitted damping. RPBE has no dispersion. The periodic cell is neutral, with one guest, and the sheet free-standing, with no substrate, metal film or field. Energies are static, with no zero-point or thermal terms, and with collinear spin and no spin–orbit coupling.", "search": "The learned potential PET-MAD-S 1.6 proposed the structures: it dropped the atom on up to ten spots of each face (or of one, where they're alike) and put it at 16 random places in the sheet, all within 3.1 Å of the defect's middle, and relaxed 5 ways through, of which 1 had its minima relaxed in DFT. The minima and tops given here were then relaxed in r²SCAN+rVV10, with every atom free and the cell fixed, the tops by a climbing elastic band. The atom was also dropped into the widest channel in r²SCAN+rVV10 itself. The path is the lowest over all those hops, which may be joined through copies by symmetry. Hops that looked far lower than the highest weren't climbed. No path was tried on which the atom stays behind in place of one of the sheet's, so a lower route may exist.", "lab_check": "The barriers are unchecked, as we found no measured one for a metal's passage through a known opening. Against related measurements, mostly on supported sheets or bulk crystals, r²SCAN+rVV10 missed two of our marks. Taking a top under the free atom's energy plus 0.3 eV as passable, it gave 4 of 5 reported outcomes (3 of them inferred with DFT's help), but not the only one that was blocked, Au at bilayer silica. For K on graphene it gave a binding 46% (0.46 eV) stronger, and a height just over 7% lower, than those on graphite, against marks of 25% and 7%. It met our marks on 6 bond lengths in graphene's holes (1.2% off on average; 4 are EXAFS fits of N-doped carbon powders) and on adatoms' sites and magnetism (5 of 6 right, but not Co's site).", "known_errors": "The search can miss a lower path or minimum. A second one, with other random starts and twice the effort, moved 5 of 58 random cases' barriers by over 0.1 eV: one down by 0.4 eV (53%), and four up by 8 to 14%. Another learned potential led DFT to a barrier over 0.1 eV lower in 2 of 27 (by 4 to 5%), and to such a deeper minimum in 1 of 28 (by 7% of its binding). Cells about twice as large moved 10 barriers by 0.05 eV on average (1.5% of their mean, but 45% of the smallest), and their binding energies by up to 7%, though the cases that depend most on the k-mesh weren't among them. In 4 cases VASP, on the same structures, differed by up to 0.02 eV in the barrier (at most 8%) and up to 0.13 eV in the binding energy (29% of that one).", "definitions": "A minimum counts if the guest has pulled none of the sheet's atoms from its place and lies within 3.9 Å of the defect's axis, or else only where no other was found. A landing is the lowest such one that an atom dropped from that side relaxed into, which can lie within the sheet, or at which the proposed paths stopped at over 0.5 Å from the middle on that side, if the way from there has the same top. A barrier is the path's top over that landing, so it leaves out the energy to get away again afterwards. The binding energy is the free atom's and the empty sheet's, less that of the deepest minimum that counts, which needn't lie on the path. A height is over the sheet's middle plane, as that lies about the atom. The solid metal is hcp Re.", "empty_sheet": {"cell": "B33N35H6", "unstrained_lattice_constant_A": 2.499, "faces_are_alike": true, "widest_straight_channel_radius_to_the_nuclei_A": 1.78, "buckling_A": 1.79, "cell_moment_muB": {"r²SCAN+rVV10": 0.0, "HSE06+rVV10": 0.0, "rev-vdW-DF2": 0.0, "RPBE": 0.0}, "highest_filled_and_lowest_empty_level_from_the_upper_vacuum_eV": {"r²SCAN+rVV10": [-5.99, -0.99], "HSE06+rVV10": [-6.55, -1.15]}, "about": "This is the lowest form that was found from starts near the plain cut. One whose atoms have hopped to other sites could be lower.", "largest_move_as_the_opening_relaxed_A": 1.51}, "free_atom_moment_muB": {"r²SCAN+rVV10": 5.0, "HSE06+rVV10": 5.0, "rev-vdW-DF2": 5.0, "RPBE": 5.0}, "outcome": "A trap lies on the path, out of which the atom has to climb about 2.5 eV in r²SCAN+rVV10, more than the barrier from above. In r²SCAN+rVV10 the cell's moment is 5 μB at the upper landing and 3 at the top, so the barrier assumes that the spin changes freely on the way.", "energies": {"barrier_from_above_eV": {"r²SCAN+rVV10": 1.35, "HSE06+rVV10": 1.65, "rev-vdW-DF2": 1.19, "RPBE": 1.56}, "binding_energy_eV": {"r²SCAN+rVV10": 0.31, "HSE06+rVV10": 0.28, "rev-vdW-DF2": 0.26, "RPBE": -0.16}, "top_over_the_free_atom_eV": {"r²SCAN+rVV10": 1.04, "HSE06+rVV10": 1.37, "rev-vdW-DF2": 0.93, "RPBE": 1.72}, "deepest_minimum_over_the_solid_metal_eV": {"r²SCAN+rVV10": 7.65}, "top_over_the_solid_metal_eV": {"r²SCAN+rVV10": 9.0}, "deepest_minimum_over_an_adatom_on_the_perfect_sheet_eV": {"r²SCAN+rVV10": -0.09, "HSE06+rVV10": -0.07, "rev-vdW-DF2": -0.07, "RPBE": -0.01}, "top_over_an_adatom_on_the_perfect_sheet_eV": {"r²SCAN+rVV10": 1.26, "HSE06+rVV10": 1.58, "rev-vdW-DF2": 1.12, "RPBE": 1.55}}, "agreement": {"barrier_from_above": "The 4 functionals span 0.46 eV (34% of r²SCAN+rVV10's value), and agree on the sign.", "binding_energy": "The 4 functionals span 0.47 eV (152% of r²SCAN+rVV10's value), and differ in sign.", "top_over_the_free_atom": "The 4 functionals span 0.79 eV (76% of r²SCAN+rVV10's value), and agree on the sign."}, "landing_from_above": {"height_A": 2.94, "nearest_neighbours_A": {"H": [3.06, 3.13], "B": [3.14]}, "guest_hirshfeld_moment_muB": 4.9, "guest_bader_charge_e": 0.05, "largest_move_of_a_sheet_atom_A": 0.06, "cell_moment_muB": {"r²SCAN+rVV10": 5.0, "HSE06+rVV10": 5.0, "rev-vdW-DF2": 5.0, "RPBE": 5.0}, "highest_filled_and_lowest_empty_level_from_the_upper_vacuum_eV": {"r²SCAN+rVV10": [-4.81, -3.04], "HSE06+rVV10": [-5.0, -2.46]}}, "top_of_the_path": {"height_A": 1.27, "nearest_neighbours_A": {"N": [2.1, 2.35], "B": [2.23, 2.52]}, "guest_hirshfeld_moment_muB": 2.75, "guest_bader_charge_e": 0.17, "largest_move_of_a_sheet_atom_A": 1.14, "cell_moment_muB": {"r²SCAN+rVV10": 3.0, "HSE06+rVV10": 3.0, "rev-vdW-DF2": 1.0, "RPBE": 3.0}, "highest_filled_and_lowest_empty_level_from_the_upper_vacuum_eV": {"r²SCAN+rVV10": [-3.84, -3.33], "HSE06+rVV10": [-4.12, -2.84]}, "energy_of_bending_the_sheet_alone_eV": 1.93}, "lower_minimum_with_an_atom_of_the_sheet_out_of_its_place": {"under_the_deepest_that_counts_eV": 1.13, "height_A": 0.72, "from_the_axis_A": 1.3, "nearest_neighbours_A": {"H": [1.65], "N": [1.99, 2.03], "B": [2.25]}, "sheet_bonds_opened": ["H–N from 1.01 to 3.15 Å"]}, "path": {"about": "From above to below, in r²SCAN+rVV10. Energies count from the landing from above, and the images' include the smearing's entropy.", "steps": [{"minimum_eV": 0.0, "height_A": 2.94, "nearest_neighbours_A": {"H": [3.06, 3.13], "B": [3.14]}}, {"hop": "climbed", "top_eV": 1.0, "images_height_A": [2.94, 2.92, 1.94, 1.14, 0.84], "images_eV": [0.0, 0.04, 0.34, 1.0, 0.96], "images_cell_moment_muB": [5.0, 5.0, 5.0, 3.0, 3.0]}, {"minimum_eV": 0.96, "height_A": 0.84, "nearest_neighbours_A": {"B": [2.15], "N": [2.19, 2.22, 2.31]}}, {"hop": "climbed", "top_eV": 1.35, "images_height_A": [0.84, 3.04, 1.27, 0.67, 0.72], "images_eV": [0.96, 0.04, 1.35, 0.66, -1.13], "images_cell_moment_muB": [3.0, 5.0, 3.0, 1.0, 1.0], "its_dips_relaxed": [{"minimum_eV": 0.0, "height_A": 2.94, "nearest_neighbours_A": {"H": [3.07, 3.13], "B": [3.14]}}]}, {"minimum_eV": -1.13, "height_A": 0.72, "nearest_neighbours_A": {"H": [1.65], "N": [1.99, 2.03], "B": [2.25]}}, {"hop": "climbed", "top_eV": 1.22, "images_height_A": [0.72, 0.72, 0.23, -0.06, -0.54, -0.79, -0.72], "images_eV": [-1.13, 0.03, 1.22, 1.03, 0.99, -0.56, -1.13], "images_cell_moment_muB": [1.0, 1.0, 1.0, 3.0, 1.0, 1.0, 1.0]}, {"minimum_eV": -1.13, "height_A": -0.72, "nearest_neighbours_A": {"H": [1.65], "N": [1.99, 2.03], "B": [2.25]}}, {"hop": "a copy of another by symmetry", "top_eV": 1.35, "images_height_A": [-0.72, -0.67, -1.27, -3.04, -0.84], "images_eV": [-1.13, 0.66, 1.35, 0.04, 0.96], "images_cell_moment_muB": [1.0, 1.0, 3.0, 5.0, 3.0], "its_dips_relaxed": [{"minimum_eV": 0.0, "height_A": -2.94, "nearest_neighbours_A": {"H": [3.07, 3.13], "B": [3.14]}}]}, {"minimum_eV": 0.96, "height_A": -0.84, "nearest_neighbours_A": {"B": [2.15], "N": [2.19, 2.22, 2.31]}}, {"hop": "a copy of another by symmetry", "top_eV": 1.0, "images_height_A": [-0.84, -1.14, -1.94, -2.92, -2.94], "images_eV": [0.96, 1.0, 0.34, 0.04, 0.0], "images_cell_moment_muB": [3.0, 3.0, 5.0, 5.0, 5.0]}, {"minimum_eV": 0.0, "height_A": -2.94, "nearest_neighbours_A": {"H": [3.06, 3.13], "B": [3.14]}}], "crosses_this_far_from_the_axis_A": 1.6}, "structures": {"about": "Cartesian positions in Å, from r²SCAN+rVV10, of the guest and of 24 of the sheet's atoms about its way.", "cell": [[14.996, 0.0, 0.0], [-7.498, 12.987, 0.0], [0.0, 0.0, 14.0]], "empty": ["B -2.49 2.89 -0.25", "N -1.26 2.27 -0.64", "N -2.49 4.33 -0.12", "N 1.32 -2.20 0.01", "N 2.57 -0.04 -0.01", "B 0.00 2.96 -0.64", "N 1.26 2.33 -0.90", "N 0.00 4.36 -0.31", "B 2.54 -1.47 0.00", "B 3.76 0.72 -0.18", "B 2.51 2.92 -0.52", "N 3.74 2.17 -0.34", "B -3.75 0.71 0.24", "N -2.59 -0.04 0.63", "N -3.72 2.15 -0.01", "B -1.27 -3.64 0.52", "B -2.57 -1.48 0.64", "N -1.39 -2.25 0.89", "H -0.58 -1.79 1.28", "H -1.76 0.47 0.88", "H -1.28 1.29 -0.89", "H 1.27 1.40 -1.28", "H 1.71 0.46 0.17", "H 0.46 -1.71 -0.17"], "landing_from_above": ["Re 0.28 2.23 2.36", "B -2.50 2.89 -0.26", "N -1.26 2.27 -0.67", "N -2.49 4.33 -0.13", "N 1.32 -2.20 0.05", "N 2.56 -0.04 0.00", "B 0.00 2.96 -0.68", "N 1.26 2.33 -0.91", "N 0.00 4.36 -0.34", "B 2.54 -1.47 0.02", "B 3.76 0.72 -0.18", "B 2.52 2.92 -0.52", "N 3.74 2.17 -0.34", "B -3.75 0.71 0.23", "N -2.59 -0.04 0.63", "N -3.72 2.15 -0.01", "B -1.28 -3.64 0.54", "B -2.57 -1.48 0.64", "N -1.39 -2.25 0.92", "H -0.60 -1.79 1.32", "H -1.77 0.46 0.93", "H -1.28 1.29 -0.88", "H 1.27 1.38 -1.25", "H 1.71 0.45 0.23", "H 0.46 -1.70 -0.11"], "top_of_the_path": ["Re -0.65 1.39 0.89", "B -2.44 2.85 -0.11", "N -1.32 2.24 -0.90", "N -2.47 4.31 0.01", "N 1.34 -2.21 0.01", "N 2.58 -0.05 -0.01", "B -0.03 2.94 -0.59", "N 1.25 2.29 -0.84", "N 0.00 4.37 -0.32", "B 2.56 -1.47 -0.01", "B 3.77 0.71 -0.18", "B 2.51 2.91 -0.46", "N 3.75 2.16 -0.31", "B -3.78 0.74 0.24", "N -2.56 0.03 0.75", "N -3.73 2.14 0.02", "B -1.26 -3.63 0.50", "B -2.54 -1.47 0.62", "N -1.37 -2.24 0.87", "H -0.57 -1.75 1.25", "H -2.47 0.26 1.75", "H -1.51 1.63 -1.69", "H 1.29 1.38 -1.28", "H 1.72 0.41 0.26", "H 0.50 -1.68 -0.14"]}, "run_times": ["relaxation with r²SCAN+rVV10 in our DFT code (2 atoms): 4 s on 8 vCPUs (AMD EPYC).", "starting structures, relaxed by the learned potential PET-MAD-S 1.6 (74 atoms): 88 s on 4 vCPUs (AMD EPYC).", "r²SCAN+rVV10 relaxations in our DFT code, with searches for lower electronic states, 18 runs (74 to 75 atoms): 35 to 793 s each on 16 vCPUs (AMD EPYC, Intel Xeon).", "a search for resting places and paths, by the learned potential PET-MAD-S 1.6 (75 atoms): 835 s on 8 vCPUs (Intel Xeon).", "r²SCAN+rVV10 climbing elastic band in our DFT code, with a search for lower electronic states at its top, 4 runs (75 atoms): 663 to 3,240 s each on 16 vCPUs (AMD EPYC, Intel Xeon).", "single points in our DFT code, with searches for lower electronic states, by r²SCAN+rVV10, rev-vdW-DF2, RPBE, 4 runs (1 to 75 atoms): 37 to 226 s each on 16 vCPUs (AMD EPYC, Intel Xeon).", "HSE06+rVV10 single point in our DFT code, started from r²SCAN+rVV10's, with searches for lower electronic states, 2 runs (75 atoms): 25 to 31 s each on one H100.", "single points in our DFT code, with searches for lower electronic states, by r²SCAN+rVV10 (74 atoms): 29 s on 16 vCPUs (AMD EPYC).", "HSE06+rVV10 single point in our DFT code, started from r²SCAN+rVV10's, with searches for lower electronic states, 2 runs (1 to 74 atoms): 15 to 24 s each on one H200.", "r²SCAN+rVV10 relaxation of the solid metal in our DFT code (2 atoms): 11 s on 8 vCPUs (AMD EPYC)."]}